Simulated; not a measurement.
{"step": "O–H → H on another O, sought towards the channel's middle, in a cell of charge +1", "site": "one of the stack's own O atoms", "place": "2.6 Å into the amorphous InGaZn₄O₇ from interface 2, amorphous InGaZn₄O₇ over amorphous Al₂O₃", "stack": "amorphous Al₂O₃ on amorphous InGaZn₄O₇", "series": ["a proton's hop in amorphous InGaZn₄O₇, towards the channel's middle, in a stack of amorphous Al₂O₃ on amorphous InGaZn₄O₇, by its depth at interface 2, amorphous InGaZn₄O₇ over amorphous Al₂O₃"], "model": "The clean cell has 273 atoms and is 11.0 × 11.0 Å in the plane. It repeats 14 Å of amorphous InGaZn₄O₇ and 11 Å of amorphous Al₂O₃, with no vacuum. The periodic stack has 14 Å of amorphous InGaZn₄O₇ and 11 Å of amorphous Al₂O₃, with two abrupt interfaces and no hydrogen. Both glasses were melted and quenched together, with walls to keep their cations from mixing, on the learned potential NEP89, and then annealed on the learned potential PET-MAD, while a restraint kept the layers from polarising along the normal. This one was chosen from 10 that r²SCAN relaxed, by their energies, gaps, built-in fields and odd coordinations. r²SCAN aged it by keeping whichever of 490 local disturbances lowered it, and relaxed its atoms and its period at a fixed area. The disorder of so small a cell leaves a built-in field of about 0.6 V/nm in the amorphous Al₂O₃, in r²SCAN. It is one model of many possible local structures.", "method": "Plane-wave PAW DFT in our DFT code, with waves that fade out about a cutoff of 510 eV and end at 561, the one k-point (¼, ¼, ¼) and 0.01 eV of Gaussian smearing. A model of springs sketched routes for this step, with its possible partners and the sides from which they meet. PET-MAD and another learned potential followed those, and proposed 2 routes. The meta-GGA r²SCAN took a single point at each one's top, and relaxed the ends of each, with all atoms free in a fixed lattice. It ran a climbing-image nudged elastic band of five inner images on 1 of them. The screened hybrid HSE06 then relaxed that route's ends and band again. The values in the double range-separated hybrid HISS are single points on HSE06's structures. A charge's periodic images are removed by this study's own solution of Komsa and Pasquarello's model for layered dielectrics. A band edge is the bulk's in the same functional, lined up by the potential in its layer. Every functional's start, top and end were solved with a search for lower electronic states. This is one step at one site of one model, and another mechanism can be lower. The energies have no vibrations, tunnelling or temperature.", "known_errors": "Against 10 measured activation energies of H₂'s reaction with dangling bonds and of the H's loss, with zero-point terms, HSE06 was 0.35 eV off on average (16% of their size). That missed our marks, but beat predicting no change between like cases. The others' mean misses were: HISS 0.36 eV (17%), r²SCAN 0.39 eV (18%). At the Si and Ge of a channel, its barriers counted from H₂ in the gas were on average 0.33 eV too low (21%), and its energies to free an H atom 0.48 eV too high (18%). Some of the measured barriers count from H₂ dissolved in the oxide, which could move that first error by 0.1 eV (6%) either way. Those are all in Si, SiGe, SiC or SiO₂, and no other material's, passivant's or step's energy was checked. In 162 cases drawn at random, a wider search from another seed found a top over 0.1 eV lower in r²SCAN for 11, by up to 1.05 eV (65% of its barrier). In 124 cases, VASP's r²SCAN barrier on the same structures differed by 0.01 eV on average (0.9%).", "conventions": "The reaction energy is the end's less the start's. Each is this route's own local minimum, with the reactants or the products side by side, and their lowest form can lie well under it. Atoms keep their numbers in the clean stack, but for added ones and the site's own H, which follow those, and z runs across the layers. Each near atom is given in one periodic image, so a bond may cross the cell's edge. An IAO charge is an atom's charge in our DFT code's intrinsic atomic orbitals. This thin cell's gap is wider than the bulk's, so it can hold a carrier on atoms that it would leave in a thick layer.", "bonds_in_HSE06": {"broken": ["Ga11–O131", "In20–O139", "Zn33–O85", "Zn47–O108", "O139–H274"], "formed": ["Zn47–O139", "O131–H274"]}, "barrier_eV": {"HSE06": 0.93, "HISS": 0.9, "r²SCAN": 0.95}, "reverse_barrier_eV": {"HSE06": 0.86, "HISS": 0.97, "r²SCAN": 0.81}, "reaction_energy_eV": {"HSE06": 0.06, "HISS": -0.07, "r²SCAN": 0.15}, "agreement_of_the_functionals": {"spread_of_the_barrier": "0.05 eV, or 5% of HSE06's barrier", "all_give_the_reaction_energy_one_sign": false}, "paths": {"HSE06": {"distance_along_it_angstrom": [0.0, 1.17, 2.11, 3.21, 4.35, 5.56, 6.73], "uncorrected_energy_eV": [0.0, 0.13, 0.83, 0.92, 0.68, 0.25, 0.08], "lengths_angstrom": {"Ga11–O131": [2.01, 1.91, 1.94, 2.04, 2.39, 3.03, 3.19], "In20–O139": [2.43, 2.4, 2.25, 2.22, 2.24, 2.37, 2.91], "Zn33–O85": [2.24, 2.12, 2.15, 2.21, 2.34, 2.53, 2.73], "Zn47–O108": [2.06, 1.99, 1.98, 2.04, 2.12, 2.22, 2.72], "Zn47–O139": [2.95, 2.84, 2.85, 2.82, 2.59, 2.3, 2.01], "O131–H274": [2.59, 2.13, 1.06, 0.99, 0.97, 0.97, 0.97], "O139–H274": [0.96, 0.97, 1.47, 1.88, 2.78, 3.44, 3.92]}}, "r²SCAN": {"distance_along_it_angstrom": [0.0, 0.96, 2.0, 2.92, 4.17, 5.28, 6.44], "uncorrected_energy_eV": [0.0, 0.1, 0.92, 0.96, 0.64, 0.33, 0.16], "lengths_angstrom": {"Ga11–O131": [2.04, 1.95, 1.93, 2.02, 2.35, 2.94, 3.2], "In20–O139": [2.43, 2.43, 2.32, 2.23, 2.29, 2.55, 2.91], "Zn33–O85": [2.26, 2.15, 2.14, 2.18, 2.33, 2.47, 2.69], "Zn47–O108": [2.06, 2.0, 1.98, 2.01, 2.13, 2.35, 2.71], "Zn47–O139": [2.95, 2.86, 2.87, 2.85, 2.5, 2.13, 2.01], "O131–H274": [2.56, 2.33, 1.21, 0.99, 0.98, 0.97, 0.97], "O139–H274": [0.97, 0.97, 1.27, 1.92, 2.87, 3.41, 3.84]}}}, "hydrogen's_vibrations_in_r²SCAN": {"moving_atoms_with_all_others_held": ["H274"], "harmonic_modes_per_cm": {"start": [547, 917, 3575], "top": [856, 1250, 3081], "end": [713, 856, 3558]}, "note": "The top's unstable mode needs atoms that are held here, so it isn't among these, and the top's zero-point term keeps a mode too many.", "zero_point_energy_to_add_eV": {"barrier": {"H": 0.009, "D": 0.006}, "reverse_barrier": {"H": 0.004, "D": 0.003}, "reaction_energy": {"H": 0.005, "D": 0.004}}}, "rates": {"about": "Estimates as (kT/h) exp(−barrier/kT), with any zero-point term above, and with no entropy or tunnelling. They are for atoms that already lie as at that end, so the supply of a reactant isn't in them. A barrier under 0.15 eV has none, nor has a path with no top between its ends, or an end that is held or that lies over a dip. The isotope ratio is from the harmonic partition functions of the modes above. An error of 0.1 eV is a factor of 18 at 125 °C, and of 6 at 400 °C.", "forward at 125 °C": {"log10_per_second": {"HSE06": 1.0, "HISS": 1.4, "r²SCAN": 0.8}, "spread_in_decades": 0.6, "rate_over_that_with_D_for_every_moving_H": 1.0}, "forward at 400 °C": {"log10_per_second": {"HSE06": 6.1, "HISS": 6.3, "r²SCAN": 6.0}, "spread_in_decades": 0.3, "rate_over_that_with_D_for_every_moving_H": 1.1}, "reverse at 125 °C": {"log10_per_second": {"HSE06": 2.0, "HISS": 0.6, "r²SCAN": 2.6}, "spread_in_decades": 2.0, "rate_over_that_with_D_for_every_moving_H": 1.0}, "reverse at 400 °C": {"log10_per_second": {"HSE06": 6.7, "HISS": 5.9, "r²SCAN": 7.1}, "spread_in_decades": 1.2, "rate_over_that_with_D_for_every_moving_H": 1.1}}, "electrons_in_HSE06": {"gap of amorphous InGaZn₄O₇, eV": 2.47, "start": {"iao_charges": {"H274": 0.35, "O131": -0.94, "O139": -0.76}}, "top": {"iao_charges": {"H274": 0.35, "O131": -0.81, "O139": -0.9}}, "end": {"iao_charges": {"H274": 0.36, "O131": -0.86, "O139": -1.0}}}, "ends_in_HSE06": {"start": [{"atom": "H274", "bonds_angstrom": {"O139": 0.963}}, {"atom": "O131", "bonds_angstrom": {"Ga11": 2.012, "Zn36": 2.027, "In21": 2.151, "In13": 2.327}, "bond_angles_degrees": [83.5, 89.4, 100.0, 120.2, 120.6, 136.9]}, {"atom": "O139", "bonds_angstrom": {"H274": 0.963, "In17": 2.186, "In21": 2.236, "In20": 2.427}, "bond_angles_degrees": [86.7, 93.3, 94.0, 95.4, 103.6, 165.6]}], "end": [{"atom": "H274", "bonds_angstrom": {"O131": 0.971}}, {"atom": "O131", "bonds_angstrom": {"H274": 0.971, "Zn36": 2.048, "In21": 2.176, "In13": 2.237}, "bond_angles_degrees": [81.2, 88.8, 94.9, 98.2, 116.9, 154.1]}, {"atom": "O139", "bonds_angstrom": {"Zn47": 2.011, "In21": 2.062, "In17": 2.112}, "bond_angles_degrees": [97.4, 107.9, 151.5]}]}, "near_atoms_in_HSE06_angstrom": {"start": {"H274": [-0.14, 0.62, -0.94], "O131": [0.21, -0.79, 1.21], "O139": [0.73, 0.75, -1.34], "Zn36": [-1.66, -0.08, 0.84], "In21": [1.59, -1.09, -0.41], "Ga11": [0.76, 1.05, 1.8], "O85": [-1.01, 1.58, 1.47], "O97": [-2.47, -0.88, -0.76], "O120": [0.41, -1.84, -2.0], "O108": [2.59, 0.44, 0.79], "In17": [0.34, 2.78, -2.05], "O226": [-1.45, 1.44, -2.72], "In20": [-0.01, -0.01, -3.52], "Zn59": [-2.97, 0.74, -1.69], "In19": [-1.65, -2.6, -1.8], "In13": [-0.94, -2.59, 2.12], "O86": [-2.76, -1.17, 2.03], "O224": [2.87, -2.47, 0.64], "O271": [-1.84, -3.24, 0.28], "Zn47": [3.2, 2.02, -0.38], "Zn33": [-2.12, 3.17, 0.35], "O67": [3.39, -1.27, -1.94], "O75": [2.15, 3.54, -1.17], "O98": [0.8, -3.35, 3.07], "O240": [1.14, 1.93, -3.85], "Zn39": [3.14, 2.14, -3.64]}, "top, those over 0.1 Å from the start": {"H274": [0.0, 0.0, 0.0], "O131": [0.16, -0.48, 0.85], "O139": [0.92, 0.7, -1.49], "Zn36": [-1.91, 0.05, 0.94], "In21": [1.81, -0.98, -0.63], "Ga11": [0.68, 1.23, 1.82], "O85": [-1.12, 1.63, 1.57], "O108": [2.64, 0.52, 0.84], "In17": [0.33, 2.66, -2.0], "In20": [0.11, 0.03, -3.45], "In13": [-1.1, -2.69, 2.13], "O224": [2.87, -2.39, 0.57], "O67": [3.51, -1.3, -2.01], "O98": [0.75, -3.25, 2.98]}, "end, those over 0.1 Å from the start": {"H274": [-0.44, -2.08, 0.1], "O131": [-0.02, -1.46, 0.72], "O139": [1.51, 1.03, -1.27], "Zn36": [-1.61, -0.16, 0.77], "In21": [1.67, -0.88, -0.52], "Ga11": [0.85, 1.35, 1.97], "O85": [-0.9, 1.33, 1.63], "O120": [0.34, -1.67, -2.09], "O108": [2.27, 0.31, 1.27], "In17": [0.36, 2.66, -1.97], "O226": [-1.37, 1.38, -2.65], "In19": [-1.78, -2.58, -1.9], "In13": [-1.08, -2.75, 2.2], "O224": [2.85, -2.36, 0.58], "O271": [-1.94, -3.28, 0.23], "Zn47": [3.09, 2.09, -0.6], "Zn33": [-2.22, 3.25, 0.21], "O75": [2.1, 3.75, -1.21]}}, "run_times": ["r²SCAN relaxation in our DFT code (273 atoms): 41 s on 16 vCPUs (AMD EPYC).", "r²SCAN single point with a search for lower states in our DFT code, 4 runs (273 to 274 atoms): 156 to 221 s each on 16 vCPUs (AMD EPYC).", "sketches of the reaction's routes from a model of springs: 5 s on 2 vCPUs (AMD EPYC).", "searches for saddles and their ends with a learned potential, and not DFT (274 atoms): 25 s on one shared H100.", "r²SCAN single point in our DFT code, 2 runs (274 atoms): 59 to 62 s each on 16 vCPUs (AMD EPYC).", "r²SCAN relaxation of a reaction's end in our DFT code, 4 runs (274 atoms): 127 to 183 s each on 16 vCPUs (AMD EPYC, Intel Xeon).", "search of the reaction's routes with the learned potential PET-MAD (274 atoms): 616 s on 16 vCPUs (AMD EPYC).", "r²SCAN elastic band in our DFT code (274 atoms): 1,066 s on 16 vCPUs (AMD EPYC).", "HSE06 relaxation in our DFT code (273 atoms): 400 s on 16 vCPUs (AMD EPYC).", "HSE06 single point with a search for lower states in our DFT code (273 atoms): 607 s on 32 vCPUs (AMD EPYC).", "HSE06 relaxation of a reaction's end in our DFT code (274 atoms): 21 s on one H100.", "HSE06 relaxation of a reaction's end in our DFT code (274 atoms): 16 s on one H200.", "HSE06 elastic band in our DFT code (274 atoms): 109 s on one H200.", "HSE06 single point with a search for lower states in our DFT code, 3 runs (274 atoms): 41 to 42 s each on one H100.", "HISS single point with a search for lower states in our DFT code, 2 runs (274 atoms): 61 to 79 s each on one H100.", "HISS single point with a search for lower states in our DFT code (273 atoms): 625 s on 32 vCPUs (AMD EPYC).", "HISS single point with a search for lower states in our DFT code (274 atoms): 52 s on one H200.", "r²SCAN displacements of hydrogen in our DFT code, 3 runs (274 atoms): 198 to 236 s each on 16 vCPUs (AMD EPYC)."]}